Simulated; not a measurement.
{"reaction": "AlHMe2 → AlMe + CH4", "what": "Reductive elimination of H–Me from hydridodimethylaluminium (DMAH), in the gas", "ligands": {"Me": "methyl"}, "about": "Each species is calculated as one uncharged molecule in vacuum, in its lowest form found, whatever its form in a real solid, liquid or vapour. Molecules are chosen to fill series, and some have never been made.", "method": {"program": "The DFT code, in Gaussian basis sets, with all electrons and scalar relativity (X2C).", "structures": "Shapes, conformers and spins were searched with the learned potential OrbMol-v2. The lowest few of each spin were then relaxed in PBE0-D3(BJ), which also gave the harmonic vibrations. That used x2c-TZVPPall on C and H, and the energies' basis on other atoms.", "energies": "Single points on those structures, each with a search for lower electronic states, in x2c-TZVPPall (quadruple zeta from K on) with added diffuse functions, and with no counterpoise correction. Open shells are unrestricted, and so is a singlet where that lowers it. Each species has the spin that is lowest in ωB97M-V, which is the main method. ωB97M(2) is a double hybrid.", "CCSD(T)": "On restricted Hartree–Fock orbitals, in x2c-TZVPPall, plus MP2's change on going to x2c-QZVPPall with added diffuse functions. Hf to Hg instead have cc-pwCVTZ-PP and cc-pwCVQZ-PP, with core potentials. The valence is correlated, with any shells just under it, and the rest is frozen. It isn't extrapolated to a complete basis.", "thermal_terms": "An ideal gas at 1 bar, of rigid rotors with PBE0-D3(BJ)'s unscaled harmonic vibrations. The entropy of modes under about 100 cm⁻¹ is damped by Grimme's formula. Only one conformer counts, so entropies and free energies of floppy molecules are rough. All the methods share these terms, and the spin–orbit shift.", "charges_and_bond_orders": "Intrinsic charges and spin populations come from the DFT code's own form of intrinsic atomic orbitals, and bond orders are Wiberg–Mayer indices in similar orbitals.", "spin_orbit_coupling": "Only degenerate radicals' first-order lowering is counted, from their PBE0 orbitals, or for a free atom from the DFT code's built-in PBE atom."}, "check_against_measurements": "This reaction counts as unchecked, as the check had too few cases like it. On 16 measured enthalpies of reductive elimination (of H2, CH4, SiH4 or a halogen, mostly from groups 13 and 14), ωB97M-V is off by a mean of 11 kJ/mol (3.7%), and passes the marks that were set beforehand.", "check_of_the_search": "Of 139 random reactions that were searched again, with 2.5 times the effort and other random starts, 0 of 263 species and 2 of 32 saddles came out over 4 kJ/mol lower. The largest fall in a barrier was 41 kJ/mol (13%). The reaction enthalpies moved by a mean of 0.1 kJ/mol (0.04%). That leaves out 1 whose repeat hadn't ended.", "products_less_reactants": {"enthalpy_at_298_K_kJ_per_mol": {"ωB97M-V": 100.4, "PBE0-D3(BJ)": 105.9, "r²SCAN-D4": 119.2, "ωB97M(2)": 99.7, "CCSD(T)": 98.6}, "agreement": "The 5 values agree on its sign. They span 21 kJ/mol, or 21% of ωB97M-V's.", "its_parts_kJ_per_mol": {"ωB97M-V electronic energy": 95.0, "spin–orbit shift": 0.0, "PBE0-D3(BJ) zero-point energy": 3.4, "heating to 298 K": 2.0}, "PBE0-D3(BJ)_entropy_at_298_K_J_per_mol_K": 110, "ωB97M-V_Gibbs_energy_at_1_bar_kJ_per_mol": {"298 K": 68, "500 K": 44, "700 K": 21}, "D3(BJ)_dispersion's_part_of_PBE0's_value_kJ_per_mol": 3.6}, "barrier": {"path": "One step, in the reactant's spin, in which a hydrogen moves from the centre to the ligand, which leaves. No other mechanism was searched, and one may be faster.", "search": "It's the lowest found in 16 tries with the learned potential OrbMol-v2, refined in PBE0-D3(BJ). It was followed downhill to both sides in PBE0-D3(BJ) too.", "check_against_measurements": "This reaction counts as unchecked, as the check had too few cases like it. A check on 9 measured activation energies (of β-hydride elimination from alkyls of B, Al and Ga, and of the decay of SiH4, Si2H6 and GeH4) missed its marks, as only 5 gave a saddle in PBE0. With ωB97M-V added for such saddles, 9 of the same cases give one, and ωB97M-V is off by a mean of 10 kJ/mol (6.3%), and most on Si2H6, whose saddle lies under its products. Its changes between like molecules are 83% off, and too few are clear for a verdict.", "from_the_separate_reactants_to_the_saddle_without_tunnelling": {"enthalpy_at_298_K_kJ_per_mol": {"ωB97M-V": 313.4, "PBE0-D3(BJ)": 293.9, "r²SCAN-D4": 287.7, "ωB97M(2)": 319.0, "CCSD(T)": 305.7}, "agreement": "The 5 values agree on its sign. They span 31 kJ/mol, or 10% of ωB97M-V's.", "its_parts_kJ_per_mol": {"ωB97M-V electronic energy": 318.5, "spin–orbit shift": 0.0, "PBE0-D3(BJ) zero-point energy": -4.5, "heating to 298 K": -0.6}, "PBE0-D3(BJ)_entropy_at_298_K_J_per_mol_K": -1, "ωB97M-V_Gibbs_energy_at_1_bar_kJ_per_mol": {"298 K": 314, "500 K": 313, "700 K": 312}, "D3(BJ)_dispersion's_part_of_PBE0's_value_kJ_per_mol": -1.0}, "saddle_in_PBE0-D3(BJ)": {"imaginary_wavenumber_cm⁻¹": 1319, "breaking": [{"bond": "Al–H", "length_Å": 1.582, "order": 0.75}, {"bond": "Al–C", "length_Å": 2.235, "order": 0.74}], "forming": [{"bond": "C–H", "length_Å": 1.707, "order": 0.21}], "moving_hydrogen's_intrinsic_charge_e": 0.03, "centre's_intrinsic_charge_e": 0.58, "atoms_Å": "Al 0.000 0.000 0.000; H 0.761 -0.802 -1.132; C 0.266 1.222 1.508; H -0.657 1.497 2.017; H 0.752 2.133 1.144; H 0.943 0.756 2.230; C 2.181 -0.122 -0.473; H 2.555 -0.474 0.495; H 2.659 -0.692 -1.269; H 2.398 0.942 -0.611"}}, "rates": {"method": "Transition-state theory for this one path, with no tunnelling or recrossing. It's capped where the step or its reverse would outrun the collisions of hard spheres 5 Å across. It's the forward rate alone, in the high-pressure limit, so a small molecule at a reactor's pressure can be far slower, and a surface far faster. The rates aren't checked against measurements, and an error of 10 kJ/mol changes one 8-fold at 300 °C. The methods share their entropies, whose error can be tenfold too, and isn't in the spread.", "200 °C": {"log10_of_the_rate_per_s": {"ωB97M-V": -21.6, "PBE0-D3(BJ)": -19.4, "r²SCAN-D4": -18.7, "ωB97M(2)": -22.2, "CCSD(T)": -20.7}, "spread_across_methods_in_powers_of_ten": 3.5, "in_ωB97M-V": {"set_by": "the saddle", "ΔH_kJ_per_mol": 313, "log10_of_the_prefactor_of_exp(−ΔH/RT)_per_s": 13.0}}, "300 °C": {"log10_of_the_rate_per_s": {"ωB97M-V": -15.4, "PBE0-D3(BJ)": -13.7, "r²SCAN-D4": -13.1, "ωB97M(2)": -15.9, "CCSD(T)": -14.7}, "spread_across_methods_in_powers_of_ten": 2.9, "in_ωB97M-V": {"set_by": "the saddle", "ΔH_kJ_per_mol": 312, "log10_of_the_prefactor_of_exp(−ΔH/RT)_per_s": 13.0}}, "400 °C": {"log10_of_the_rate_per_s": {"ωB97M-V": -11.1, "PBE0-D3(BJ)": -9.6, "r²SCAN-D4": -9.1, "ωB97M(2)": -11.5, "CCSD(T)": -10.5}, "spread_across_methods_in_powers_of_ten": 2.4, "in_ωB97M-V": {"set_by": "the saddle", "ΔH_kJ_per_mol": 312, "log10_of_the_prefactor_of_exp(−ΔH/RT)_per_s": 13.1}}}, "species": [{"species": "AlHMe2", "name": "hydridodimethylaluminium (DMAH)", "formula": "C2H7Al", "spin": "singlet", "starts_relaxed": {"by the learned potential": 16, "by DFT, until clearly higher": 1}, "in_PBE0-D3(BJ)": {"bonds_to_the_centre": [{"ligand": "H", "count": 1, "distances_Å": {"Al–H": 1.593}, "bond_order": 0.9, "relaxed_force_constant_N_per_m": 203, "ligand's_intrinsic_charge_e": -0.25}, {"ligand": "Me", "count": 2, "distances_Å": {"Al–C": 1.953}, "bond_order": 0.84, "relaxed_force_constant_N_per_m": 229, "ligand's_intrinsic_charge_e": -0.39}], "angles_degrees": {"C–Al–C": [121], "C–Al–H": [119, 120]}, "centre's_charge_e": {"intrinsic": 1.03, "Bader": 2.27}, "dipole_moment_D": 0.67, "highest_filled_level_eV": -7.76, "orbital_gap_eV": 6.87, "zero_point_energy_kJ_per_mol": 201.6, "entropy_at_298_K_J_per_mol_K": 316, "strongest_harmonic_infrared_bands_[cm⁻¹,km/mol]": [[710, 130], [740, 80], [776, 264], [1216, 54], [1884, 245]], "atoms_Å": "Al 0.000 0.000 0.000; H -1.112 -0.915 -0.681; C -0.494 1.126 1.518; H -1.527 1.475 1.458; H 0.158 1.996 1.629; H -0.413 0.551 2.447; C 1.837 -0.031 -0.665; H 2.546 -0.225 0.146; H 2.001 -0.779 -1.443; H 2.112 0.944 -1.080"}}, {"species": "AlMe", "name": "methylaluminium", "formula": "CH3Al", "spin": "singlet", "spins_tried": ["singlet", "triplet"], "starts_relaxed": {"by the learned potential": 22, "by DFT, until clearly higher": 6}, "in_PBE0-D3(BJ)": {"bonds_to_the_centre": [{"ligand": "Me", "count": 1, "distances_Å": {"Al–C": 1.987}, "bond_order": 0.87, "relaxed_force_constant_N_per_m": 189, "ligand's_intrinsic_charge_e": -0.43}], "centre's_charge_e": {"intrinsic": 0.43, "Bader": 0.8}, "dipole_moment_D": 0.7, "highest_filled_level_eV": -5.6, "orbital_gap_eV": 4.2, "zero_point_energy_kJ_per_mol": 87.6, "entropy_at_298_K_J_per_mol_K": 240, "strongest_harmonic_infrared_bands_[cm⁻¹,km/mol]": [[446, 14], [579, 73], [1182, 41], [1417, 29], [3081, 24]], "atoms_Å": "Al 0.000 0.000 0.000; C 1.125 -0.850 -1.401; H 0.805 -0.559 -2.409; H 2.180 -0.566 -1.302; H 1.080 -1.945 -1.352"}}, {"species": "CH4", "name": "methane", "formula": "CH4", "smiles": "C", "spin": "singlet"}], "run_times": ["search over shapes, conformers and spins, with the learned potential OrbMol-v2, 3 runs (5 to 10 atoms): 14 to 17 s each on 4 vCPUs (AMD EPYC).", "PBE0-D3(BJ) relaxations and vibrations, in the DFT code, 3 runs (5 to 10 atoms): 7 to 27 s each on 4 vCPUs (AMD EPYC).", "single points in four functionals, with PBE0's charges and bond orders, in the DFT code, 4 runs (5 to 10 atoms): 14 to 34 s each on 4 vCPUs (AMD EPYC).", "CCSD(T) in a triple-zeta basis, and MP2 in a quadruple-zeta one, in the DFT code, 2 runs (10 atoms): 8 to 11 s each on 8 vCPUs (AMD EPYC).", "CCSD(T) in a triple-zeta basis, and MP2 in a quadruple-zeta one, in the DFT code, 2 runs (5 atoms): 5 to 7 s each on 4 vCPUs (AMD EPYC).", "search for the saddle point, with the learned potential OrbMol-v2 (10 atoms): 90 s on 4 vCPUs (Intel Xeon).", "PBE0-D3(BJ) saddle search and vibrations, in the DFT code (10 atoms): 65 s on 4 vCPUs (AMD EPYC)."]}